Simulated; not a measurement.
{"formula": "Na3FeSiO4(CO3)", "space_group": "P2_1/m", "property": "magnetic ground state among collinear orders", "method": {"name": "r²SCAN+U (U = 2.5 eV on Fe)", "program": "dft", "known_error": "On oxides and halides with a U in our tests, it told rightly whether a magnet has a net moment or is an antiferromagnet in 158 of 184, missed measured ordered moments by 0.3 μB on average, and gave an order to 10 of 11 that really have none. Its competing phases and elements may have used any of our builds. Put on one zero, their energies agreed within 0.13 meV per atom in nine of ten, but about one magnetic run in fifty ended in another state."}, "notes": ["The moments are spins alone, and a site's is that within a sphere whose radius is about 0.4 of its atom's shortest bond.", "A label such as O1 counts that element's sites, in the structure's order.", "In our tests on oxides, the gap in r²SCAN with a U missed measured ones by 0.5 eV on average, and was about as often too wide as too narrow."], "caution": "Some of these results are doubtful; see the notes after them.", "structure": {"cell": {"a": 5.149, "b": 6.526, "c": 8.92, "beta": 90.38}, "sites": [["Na", "2e", 0.2343, 0.25, 0.0871], ["Na", "4f", 0.2566, 0.5067, 0.7359], ["Fe", "2e", 0.7896, 0.25, 0.6438], ["Si", "2e", 0.2946, 0.25, 0.4187], ["C", "2e", 0.7306, 0.25, 0.9388], ["O", "2e", 0.1443, 0.25, 0.5779], ["O", "2e", 0.5298, 0.25, 0.8515], ["O", "2e", 0.6082, 0.25, 0.4546], ["O", "2e", 0.7055, 0.25, 0.0814], ["O", "2e", 0.9575, 0.25, 0.8785], ["O", "4f", 0.2259, 0.0507, 0.3155]], "relaxed_in": "r²SCAN+U (U = 2.5 eV on Fe)", "starting_structure": "a calculated one from the Materials Project"}, "values": {"magnetic_order": "antiferromagnetic", "kind_of_order_is_decided_in_this_method": true, "net_moment_μB_per_formula_unit": 0.0, "site_moments_μB": {"Fe": [3.94, -3.94], "O1": [0.11, -0.11], "O2": [0.04, -0.04], "O3": [0.12, -0.12], "O5": [0.04, -0.04], "O6": [0.08, -0.08]}, "list_of_orders": [{"order": "the ground state's order (spins opposed in half of the Fe–Fe pairs at 4.69 Å, half at 5.10 Å, none at 5.15 Å and half at 7.45 Å)", "energy_meV_per_magnetic_atom": -9.5}, {"order": "spins opposed in half of the Fe–Fe pairs at 4.69 Å, half at 5.10 Å, all at 5.15 Å and half at 7.45 Å", "energy_meV_per_magnetic_atom": -8.7}, {"order": "spins opposed in all of the Fe–Fe pairs at 4.69 Å, all at 5.10 Å, none at 5.15 Å and all at 7.45 Å", "energy_meV_per_magnetic_atom": -4.7}, {"order": "spins opposed in all of the Fe–Fe pairs at 4.69 Å, all at 5.10 Å, none at 5.15 Å and none at 7.45 Å", "energy_meV_per_magnetic_atom": -4.6}, {"order": "parallel spins", "energy_meV_per_magnetic_atom": 0}]}, "ground_state": {"method": "r²SCAN+U", "program": "dft", "energy_above_hull_meV_per_atom": 0}, "notes_on_the_results": {"notes": ["By their coarse meshes of k-points, the list's energies can be several meV off.", "Spins are opposed in half of the Fe–Fe pairs at 4.69 Å and in half at 5.10 Å. The spins form alternating (012) layers, 3.7 Å apart.", "This is the lowest state found from 11 collinear starts. The list's distances and energies, per Fe, are from rougher runs with fewer k-points, on the structure relaxed from parallel spins. With the full k-points, and relaxed only where that promised a gain, this state lies 9.5 meV per Fe below parallel spins. Relaxing this order promised next to no gain, so its structure is the one to which the parallel start relaxed. The list leaves out further states, from −3.8 up."]}}